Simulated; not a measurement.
{"film": "amorphous In–Ga–Zn oxide (In:Ga:Zn = 3:2:1)", "defect": "one added H", "method": "Plane-wave PAW DFT in VASP 6.6.1, with the potentials In_d, Ga_d_GW, Zn, O and H, at 450 eV, in a periodic amorphous cell of about 72 metal atoms, made self-consistent at the one k-point (¼, ¼, ¼). Each run begins with a rough one in PBEsol, which in a charged cell gives a BRMIX warning, as it starts from neutral atoms. Every run is a single point at a structure that r²SCAN relaxed in our DFT code, in a cell that a learned potential had quenched. A defect's structure is a minimum from a search about one site. It needn't be the lowest there, nor its charge the stable one. The cell has one defect for about 100 O, and a uniform background cancels any charge. Its O are matched to the perfect film's by the least movement, which also names any vacant site, and a distance from the defect is from the nearest of that site and its H. r²SCAN and LAK are meta-GGAs, and HSE06 is a screened hybrid. A shift is a core electron's binding energy, as XPS sees it, less its element's mean in the perfect cell. An initial-state shift has no hole, and is that of the depth of r²SCAN's 1s level, for the metals too. A shift with the hole comes from the cost in total energy of taking an electron from one atom's O 1s, In 3d, Ga 2p or Zn 2p shell and out of the cell, while the valence electrons relax, without spin, and the atoms and the other core electrons are held. That cost less the 1s level's depth is set against its mean over eight O, or two atoms of that metal, drawn at random from the perfect cell, and the difference is added to the initial-state shift. A defect's cell is aligned with the perfect one on the levels of the half of the atoms that lie furthest from the defect. The atoms described are any hydroxyl's O, the nearest metal to any H on metal and, where electrons are trapped, the nearby metal or pair of metals whose spheres gain most s electrons in r²SCAN. Beside an H, those must also match the metals that hold the electrons in our DFT code. If that leaves no O or no metal, the most changed one is added, which is that within 4 Å whose 1s level the defect moves most, up or down. In, Ga and Zn count as bonded to O within 2.65, 2.35 and 2.5 Å, and to H within 2.45, 2.2 and 2.25, and H to O within 1.3.", "film's_making": "The film is modelled by 8 cubic, periodic and stoichiometric cells of 174 atoms, with no surface and no hydrogen of their own. A learned potential cooled each from a melt, at 10 K/ps from 1,900 to 700 K, at no pressure. r²SCAN relaxed the cells to zero pressure, though a cube keeps a shear stress of about 1 GPa, and aged them: it put a vacancy (neutral, and +2) or a proton at each O, or a hydride beside each metal atom, relaxed, undid that and relaxed again, and kept any form that was over 0.04 eV lower with no O–O or metal–metal bond. A wider search can still find lower ones. A sputtered or ALD film isn't made so, and its structure may differ.", "known_errors": "An initial-state shift can have the wrong sign beside a defect: in our first 450 or so defects, r²SCAN's hole added 0.4 to 1.0 eV at a hydroxyl, and took 0.3 to 1.0 eV from a metal with trapped electrons, 0.2 ± 0.1 from a hydride's metal and 0.1 ± 0.2 from an O beside a vacancy. Beside a charged defect that was alone, with no free carriers, the shifts would be roughly 0.2 eV higher for each positive charge and lower for each negative one, which can be 100% of them, and that isn't added. The few drawn atoms leave the zero of the shifts with a hole unsure by about 0.04 eV, or 8% of a shift of 0.5 eV. In five defects' cells, a cutoff of 600 eV or four k-points moved r²SCAN's shifts by at most 0.01 eV, or 2% of their mean size. Between gases, such shifts were within about 5% of those of PySCF with all electrons, though each metal had only two or three gases. No larger cell was tried, and no second code has repeated a film.", "lab_check": "Against hydroxyls' measured O 1s shifts in eight crystalline hydroxides and oxyhydroxides, r²SCAN's were 14% (0.16 eV) off on average, mostly too small, which passes our bar of 25%. LAK's and HSE06's were 12% off. In amorphous InGaZnO₄, ZnGa₂O₄ and ZnAl₂O₄, seven separations of O 1s from a metal's line, less the same in that metal's own oxide, were 92% (0.23 eV) off in r²SCAN, which misses that bar, though the sources themselves scatter by 0.1 to 0.3 eV. The shifts of metal–metal bonds in GaSe and InSe had the right sign and were 33% too small, but are too few for a test. No shift at a vacancy or a hydride was checked.", "series": "XPS shifts: added H atoms in amorphous In–Ga–Zn oxide (In:Ga:Zn = 3:2:1)", "cell": {"name": "cell 6, site 85", "atoms_with_no_defect": "In36 Ga24 Zn12 O102", "side_Å": 13.09, "film's_density_g/cm³": 6.15}, "charge": "+1", "hydrogen_is": "a hydroxyl", "atoms_within_4_Å_of_the_defect_or_described_below,_by_their_numbers_in_this_cell,_xyz_in_Å": "H 174: 0.00 0.00 0.00; O 131: 0.95 0.22 0.04; O 96: -1.65 0.52 -0.44; O 119: -0.55 -1.72 1.46; In 20: -0.31 1.88 -1.34; In 3: 1.58 -1.31 1.45; In 10: -2.10 -0.32 1.45; O 155: 0.03 -1.79 -1.91; Zn 66: -1.60 -0.81 -1.98; In 2: 1.93 -0.80 -1.85; Zn 65: 1.88 1.86 1.05; O 98: 1.27 1.21 -2.44; O 156: 0.46 3.03 0.24; O 85: 2.43 -2.12 -0.24; O 162: -2.00 1.66 2.11; O 116: 2.74 0.40 1.97; O 86: -1.26 0.81 -3.22; Ga 53: -0.91 -3.48 0.97; Zn 71: -0.65 3.33 1.84; In 15: -3.23 2.28 0.18", "atoms": [{"line": "O 1s of atom 131", "is": "a hydroxyl's O", "neighbours_(and_how_many_O_each_metal_has)": "Zn at 2.14 Å (5 O), In at 2.18 Å (5 O), In at 2.36 Å (6 O), In at 2.50 Å (6 O); H at 0.978 Å", "from_the_defect_Å": 0.98, "in_the_perfect_film": "Zn at 2.01 Å (5 O), In at 2.11 Å (5 O), In at 2.17 Å (6 O), In at 2.26 Å (6 O)", "moved_from_there_Å": 0.1, "initial-state_shift_in_r²SCAN_eV": 0.54, "of_which_the_change_from_the_perfect_film_eV": 1.28, "shift_with_the_hole_eV": {"r²SCAN": 1.21, "LAK": 1.33, "HSE06": 1.21}}, {"line": "In 3d of atom 20", "is": "the most changed metal within 4 Å", "neighbours": "O at 2.04, 2.10, 2.10, 2.12, 2.37 and 2.50 Å; nearest metal Zn at 3.05 Å", "from_the_defect_Å": 2.33, "in_the_perfect_film": "O at 2.06, 2.08, 2.11, 2.17, 2.17 and 2.51 Å; nearest metal Zn at 2.98 Å", "moved_from_there_Å": 0.33, "initial-state_shift_in_r²SCAN_eV": 0.28, "of_which_the_change_from_the_perfect_film_eV": 0.51, "shift_with_the_hole_eV": {"r²SCAN": 0.33, "LAK": 0.32, "HSE06": 0.32}}], "other_atoms_within_4_Å": {"columns": "the atom (and its neighbours), its distance from the defect in Å, its initial-state shift in r²SCAN, and the change in that from the perfect film, in eV", "rows": ["O 96 (In3Zn) 1.79 0.04 0.19", "O 119 (In2Ga) 2.32 0.50 0.10", "In 3 (5 O) 2.51 0.26 0.29", "In 10 (5 O) 2.57 0.39 0.12", "O 155 (InGaZn) 2.62 -0.13 0.07", "Zn 66 (4 O) 2.67 0.29 0.07", "In 2 (6 O) 2.79 -0.04 0.21", "Zn 65 (5 O) 2.85 0.18 0.27", "O 98 (In4) 3.01 0.26 0.25", "O 156 (InGaZn2) 3.08 0.37 0.27", "O 85 (In3) 3.24 -0.30 0.15", "O 162 (In3Zn) 3.35 0.37 0.04", "O 116 (InGaZn) 3.40 -0.10 0.11", "O 86 (In3Zn2) 3.55 0.09 0.20", "Ga 53 (4 O) 3.72 -0.12 0.06", "Zn 71 (5 O) 3.86 0.15 0.04", "In 15 (7 O) 3.96 0.39 0.12"]}, "initial-state_shifts_in_r²SCAN_of_the_cell's_101_O_other_than_a_hydroxyl's": {"mean_change_from_the_perfect_film_of_the_9_within_4_Å_eV": 0.15, "greatest_eV": {"here": 0.76, "at_the_same_sites_in_the_perfect_film": 0.77}, "number_over_+0.8_eV": {"here": 0, "at_the_same_sites_in_the_perfect_film": 0}}, "rough_addition_to_the_shifts_beside_the_defect_if_it_were_alone,_with_no_background_or_free_carriers,_as_a_point_charge_in_the_film's_calculated_static_permittivity_eV": 0.18, "mean_seconds_for_one_hole_on_16_vCPUs,_with_the_last_two_starting_from_r²SCAN's_orbitals": {"the start in PBEsol": 254, "r²SCAN": 432, "LAK": 600, "HSE06": 2907}, "run_times": ["r²SCAN ground state, with core levels and field gradients, in VASP, 2 runs (174 to 175 atoms): 574 to 795 s each on 16 vCPUs (AMD EPYC, Intel Xeon).", "single points with a core hole in r²SCAN, then LAK, then HSE06, in VASP, 2 runs (175 atoms): 3,981 to 4,406 s each on 16 vCPUs (AMD EPYC, Intel Xeon).", "LAK ground state, with core levels and field gradients, in VASP (175 atoms): 1,025 s on 16 vCPUs (AMD EPYC).", "HSE06 ground state, with core levels and field gradients, in VASP (175 atoms): 3,379 s on 16 vCPUs (Intel Xeon)."]}